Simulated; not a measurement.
{"formula": "BaLa2O2", "space_group": "I4/mmm", "property": "band gap", "method": {"name": "HSE06, without phonons or spin–orbit coupling", "program": "dft", "known_error": "In our tests HSE06 closed several narrow gaps, of up to 0.3 eV, and an optical one of 0.75 eV. A zero can also be false where the real crystal has a lower symmetry."}, "notes": ["The calculation keeps the crystal's symmetry, so it could miss a gap that needs orbitals or charges to order, or atoms to pair.", "The remaining notes are on the crystal's structure and ground state.", "Without a U, r²SCAN+rVV10 can turn an insulating oxide or halide with moments into a metal.", "r²SCAN+rVV10 can give a metal moments that are too large, or that the real one lacks, and can choose the wrong order."], "caution": "Some of these results are doubtful; see the notes after them.", "values": {"band_gap_eV": 0.0}, "structure": {"cell": {"a": 4.203, "c": 18.884}, "sites": [["Ba", "2a", 0, 0, 0], ["La", "4e", 0, 0, 0.3098], ["O", "4d", 0, 0.5, 0.25]], "relaxed_in": "r²SCAN+rVV10", "starting_structure": "a calculated one from the Alexandria database"}, "ground_state": {"method": "r²SCAN+rVV10", "program": "dft", "energy_above_hull_meV_per_atom": 66, "band_gap_eV": 0.0, "magnetic_order": "antiferromagnetic"}, "notes_on_the_results": {"notes": ["HSE06 loses the moments that r²SCAN+rVV10 has, so its result is for a state without any."]}, "run_times": {"this_property": ["HSE06 single point with band energies (10 atoms, 50 k-points, bands at 11 k-points, spin-polarised): 12 min on 16 vCPUs (AMD EPYC)."]}}